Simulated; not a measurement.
{"title": "BCl₃(g) → BCl₂* + Cl*, at whichever two nearby dimer atoms give the lowest path (bare Ge and bare Ge) on Ge(001)-2×1", "sort": "dissociative adsorption", "process": "epitaxy on Ge from the vapour, or its doping, pretreatment or contamination", "equation": "BCl₃(g) → BCl₂* + Cl*", "surface": "Ge(001)-2×1: rows of dimers, eight to a cell. It is clean. The site is whichever two nearby dimer atoms give the lowest path (Ge and Ge), which are bare. In the equation, * marks a group on the surface.", "molecules": ["boron trichloride"], "series": [{"series": "dissociative adsorption, as the reaction changes (crystal: Ge; face: (001)-2×1; cover of the other sites: none; at whichever two nearby dimer atoms give the lowest path (bare Ge and bare Ge))", "what_changes": "the reaction", "here": "BCl₃(g) → BCl₂* + Cl*"}, {"series": "dissociative adsorption, as the crystal changes (reaction: BCl₃(g) → BCl₂* + Cl*; face: (001)-2×1; cover of the other sites: none; site: whichever two nearby dimer atoms give the lowest path)", "what_changes": "the crystal", "here": "Ge, at whichever two nearby dimer atoms give the lowest path (bare Ge and bare Ge)"}], "method": {"slab": "The slab has 7 atomic layers, and was built at the bulk's r²SCAN+rVV10 lattice constants. Its lowest two layers are held, as is the underside's ending of H. The top's reconstruction and cover were chosen, and weren't tested against others. For this record DFT relaxed all but the 64 held atoms of the slab's 144 (Ge₁₁₂H₃₂), in a periodic cell of 16.00 by 16.00 Å at 90° (2.56 nm²) that is 27.5 Å high.", "dft": "Plane-wave PAW DFT in our DFT code, with a cutoff of 510 eV (around which the plane waves fade out), the single k-point (0.25, 0.25), Gaussian smearing of 0.02 eV and a dipole correction. Each gas is one molecule in a box, at the same cutoff. Structures were converged on r²SCAN+rVV10's own forces, to 0.03 eV/Å unless a doubt says otherwise, by our optimiser, in which a learned potential only chooses the next point. Each energy is then a single point with a search for lower electronic states, magnetic ones included. The values in HSE06-D3(BJ), rev-vdW-DF2 and RPBE are such single points on r²SCAN+rVV10's structures, and not those methods' own minima or saddles. RPBE has no dispersion term, so can put a state that dispersion binds, as it does a large adsorbed molecule, far too high.", "search": "Paths were searched with the potential PET-MAD (PET-MAD-S 1.6, learned from r²SCAN without spin), with D3(BJ) added. From 10 choices of reacting atoms it relaxed 112 poses with the bonds half made, tried to climb from 20 of them to saddles, and drove the bonds from 10 other starts, and found 15 paths, repeats included. The choices were of these sorts: the two halves go to the two atoms of one dimer; the two halves go to neighbouring atoms of two dimers in one row; the two halves go to facing atoms of two dimer rows; the two halves go to opposite ends of two neighbouring dimers. One of the lowest paths was then tried in DFT. A lower path, or another reaction altogether, may exist. Any barrier between the gas and the path's start wasn't searched for in DFT.", "zero_point_terms": "They are harmonic, from the vibrations of 11 atoms at and around the reacting bonds, with all the others held. Each is for r²SCAN+rVV10's own states, and needn't suit a method whose value is between others. "}, "known_errors": ["This sort of step missed our check against measurements. Against 3 measured activation energies of hydrides' and HCl's sticking on Si(001) and Ge(001), with zero-point terms added and the lowest of our mechanisms for each, r²SCAN+rVV10 was off by 0.33 eV on average (98% of their mean size), and too low in each. On the same structures the error was 0.26 eV (77%) in HSE06-D3(BJ), 0.21 eV (62%) in rev-vdW-DF2, 0.19 eV (57%) in RPBE. An apparent activation energy of sticking is only a rough measure of the saddle's energy from the gas.", "In 94 random steps of this kind, a second search with two to four times the tries found a path more than 0.1 eV lower, or one with no barrier, in 6, where barriers averaged 1.0 eV. Six slower ones hadn't ended, and neither search can find a mechanism that wasn't among its routes.", "On our structures, mostly of non-metals, VASP's single points repeated 133 of r²SCAN+rVV10's barriers to 0.008 eV on average (1% of their mean size), and 159 reaction energies to 0.012 eV (1%). A finer k-mesh moved such values by under 0.01 eV on average (under 1%), and by 0.17 eV at most.", "Energies are electronic ones, extrapolated to no smearing, with no zero-point, thermal or entropy terms and no spin–orbit coupling. They hold for this slab and coverage, and the slab's size wasn't varied for this case."], "reacting_bonds": {"site_and_mechanism": "the two halves go to neighbouring atoms of two dimers in one row", "bonds_to_form": ["B145–Ge15", "Cl146–Ge11"], "bonds_to_break": ["B145–Cl146"]}, "outcome": "No barrier was found along this path. DFT followed it downhill to the reacted state. It starts 0.20 eV below the reactants apart, with the gas's nearest atom 4.0 Å from one of the surface's. That took a rough scan of the bonds' lengths out of a shallow minimum, which rose by no more than 0.01 eV. The gas can also stay whole, as the adsorbed complex, and the barrier from that is unknown.", "values": [{"quantity": "barrier from the path's start to its end", "definition": "No saddle was found, in r²SCAN+rVV10. The other methods didn't test that.", "eV": {"r²SCAN+rVV10": 0.0}}, {"quantity": "adsorption energy", "definition": "The energy of the adsorbed complex less that of the reactants apart. It's negative where the gas binds, before it reacts. Only places near the reacting sites were searched.", "eV": {"r²SCAN+rVV10": -0.99, "HSE06-D3(BJ)": -1.08, "rev-vdW-DF2": -0.81, "RPBE": -0.04}, "agreement": "The slab's 3 methods with dispersion agree on the sign, and span 0.27 eV, or 27% of r²SCAN+rVV10's value. RPBE, without dispersion, has the same sign as r²SCAN+rVV10.", "zero_point_term_to_add_eV": {"r²SCAN+rVV10": -0.01}}, {"quantity": "reaction energy", "definition": "The energy of the path's end less that of the reactants apart. It's negative where the step releases energy. The product is the minimum in which this path ends, and may not be the lowest.", "eV": {"r²SCAN+rVV10": -1.3, "HSE06-D3(BJ)": -1.37, "rev-vdW-DF2": -1.01, "RPBE": -0.44}, "agreement": "The slab's 3 methods with dispersion agree on the sign, and span 0.36 eV, or 28% of r²SCAN+rVV10's value. RPBE, without dispersion, has the same sign as r²SCAN+rVV10.", "zero_point_term_to_add_eV": {"r²SCAN+rVV10": 0.02}}], "notes": ["A separate search over sites and conformers found no product of this equation alone that lies more than 0.05 eV below this path's."], "states": {"about": "All of these are r²SCAN+rVV10's, unless a key names another method. An atom's number is its place in the cell, and a bonded neighbour is any atom within about 1.3 times the sum of the covalent radii, which at a saddle can be a mere contact. Energies count from the surface before the step, with any arriving gas far away. Bader's charges are left out where their basins were doubtful, and on a slab with covalent bonds between like atoms, where their signs can mislead. Löwdin's are on another scale, and are too positive by the electrons that their orbitals miss, as their mean shows. A slab's gap and edges are those of the whole thin slab at its k-points, surface states and underside included, so they aren't the material's own. Those points omit Γ, so they can overstate even the slab's gap, and serve only to compare states. Where a molecule has no bound empty level, its LUMO is a state of its box. The dipole is the whole cell's, and is positive where its positive end is on top.", "in_order": [{"state": "the surface before the step", "is": "a minimum", "bonded_neighbours_Å": {"Ge11": "Ge27 2.44, Ge23 2.44, Ge12 2.53", "Ge15": "Ge27 2.53, Ge16 2.53, Ge31 2.53"}, "loewdin_charges_e": {"Ge11": 0.2, "Ge15": -0.09, "mean of all atoms": 0.03}, "gap_eV": {"r²SCAN+rVV10": 0.72, "HSE06-D3(BJ)": 1.07}, "band_edges_from_the_vacuum_eV": {"r²SCAN+rVV10": {"highest_filled": -5.14, "lowest_empty": -4.41}, "HSE06-D3(BJ)": {"highest_filled": -5.23, "lowest_empty": -4.15}}, "dipole_e_Å": -0.1}, {"state": "the arriving gas", "is": "a molecule of BCl₃", "lengths_Å": {"B145–Cl146": 1.74}, "bonded_neighbours_Å": {"B145": "Cl146 1.74, Cl147 1.74, Cl148 1.74", "Cl146": "B145 1.74"}, "loewdin_charges_e": {"B145": 0.2, "Cl146": 0.01, "mean of all atoms": 0.06}, "homo_lumo_gap_eV": {"r²SCAN+rVV10": 5.6, "HSE06-D3(BJ)": 6.52}}, {"state": "the adsorbed complex", "is": "a minimum off the path, the lowest that was found with the gas whole, which may lie at another site", "energy_eV": -0.99, "lengths_Å": {"B145–Cl146": 1.83, "B145–Ge10": 2.11, "Cl147–Ge6": 2.5}, "bonded_neighbours_Å": {"Ge6": "Ge22 2.44, Ge18 2.51, Ge5 2.57, Cl147 2.50", "Ge10": "B145 2.11, Ge22 2.43, Ge26 2.47, Ge9 2.50", "B145": "Cl148 1.79, Cl146 1.83, Cl147 2.04, Ge10 2.11", "Cl146": "B145 1.83", "Cl147": "B145 2.04, Ge6 2.50"}, "loewdin_charges_e": {"Ge6": 0.22, "Ge10": 0.14, "B145": -0.03, "Cl146": -0.1, "Cl147": -0.05, "mean of all atoms": 0.03}, "gap_eV": {"r²SCAN+rVV10": 0.75, "HSE06-D3(BJ)": 1.1}, "dipole_e_Å": -0.52, "other_bonds_since_the_reactants": "Ge6–Cl147 and Ge10–B145 formed"}, {"state": "the path's start", "is": "no minimum, but the point from which DFT's free relaxation began, as the potential's search placed it", "energy_eV": -0.2, "lengths_Å": {"B145–Ge15": 4.01, "Cl146–Ge11": 4.34, "B145–Cl146": 1.74}}, {"state": "the path's end", "is": "a minimum", "energy_eV": -1.3, "lengths_Å": {"B145–Ge15": 2.05, "Cl146–Ge11": 2.21, "B145–Cl146": 3.8}, "bonded_neighbours_Å": {"Ge11": "Cl146 2.21, Ge27 2.46, Ge23 2.47, Ge12 2.59", "Ge15": "B145 2.05, Ge31 2.45, Ge27 2.46, Ge16 2.50", "B145": "Cl147 1.74, Cl148 1.75, Ge15 2.05", "Cl146": "Ge11 2.21"}, "loewdin_charges_e": {"Ge11": 0.28, "Ge15": 0.11, "B145": 0.03, "Cl146": -0.29, "mean of all atoms": 0.03}, "gap_eV": {"r²SCAN+rVV10": 0.74, "HSE06-D3(BJ)": 1.09}, "dipole_e_Å": -0.34}]}, "structures": {"about": "Positions in Å of the reacting groups and the atoms that hold them, with the vacuum along +z. The slab is periodic in its plane, so two bonded atoms may be printed a cell apart. The minima and saddles are r²SCAN+rVV10's.", "the path's start": "Ge11 9.00 8.00 14.91; Ge12 11.39 8.00 15.75; Ge15 8.61 12.00 15.75; Ge16 11.00 12.00 14.91; Ge23 8.09 5.87 14.13; Ge27 8.08 10.13 14.14; Ge31 8.08 13.87 14.13; B145 8.26 10.95 19.60; Cl146 8.99 9.50 18.98; Cl147 9.26 12.21 20.26; Cl148 6.53 11.12 19.61", "the path's end": "Ge11 8.84 7.99 15.30; Ge12 11.37 8.00 15.80; Ge15 8.73 11.98 15.27; Ge16 11.19 11.97 14.89; Ge23 8.11 5.93 14.15; Ge27 8.08 9.96 14.03; Ge31 8.05 13.99 14.05; B145 8.11 11.94 17.22; Cl146 7.79 8.16 17.24; Cl147 9.22 11.64 18.53; Cl148 6.41 12.23 17.56"}, "run_times": ["relaxations with the learned potential PET-MAD and D3(BJ) (144 atoms): 27 s on 8 vCPUs (AMD EPYC).", "r²SCAN+rVV10 relaxation in our DFT code, with the learned potential PET-MAD choosing the steps, 12 runs (144 to 150 atoms): 70 to 1,809 s each on 16 vCPUs (AMD EPYC, Intel Xeon).", "r²SCAN+rVV10 single point in our DFT code, with a search for lower electronic states, 11 runs (144 to 148 atoms): 153 to 1,083 s each on 16 vCPUs (AMD EPYC, Intel Xeon).", "search for the step's paths with the learned potential PET-MAD and D3(BJ) (148 atoms): 3,221 s on 16 vCPUs (AMD EPYC).", "r²SCAN+rVV10 relaxation of a molecule in our DFT code, with the learned potential PET-MAD choosing the steps (4 atoms): 14 s on 8 vCPUs (AMD EPYC).", "r²SCAN+rVV10 single point of a molecule in our DFT code, with a search for lower electronic states (4 atoms): 15 s on 8 vCPUs (AMD EPYC).", "r²SCAN+rVV10 search for saddles and their ends in our DFT code, with the learned potential PET-MAD choosing the steps (148 atoms): 1,601 s on 16 vCPUs (Intel Xeon).", "rev-vdW-DF2 single point of a molecule in our DFT code, with a search for lower electronic states (4 atoms): 17 s on 8 vCPUs (AMD EPYC).", "RPBE single point of a molecule in our DFT code, with a search for lower electronic states (4 atoms): 9 s on 8 vCPUs (AMD EPYC).", "HSE06-D3(BJ) single point of a molecule in our DFT code, with a search for lower electronic states (4 atoms): 21 s on 8 vCPUs (AMD EPYC).", "rev-vdW-DF2 single point in our DFT code, with a search for lower electronic states (144 atoms): 159 s on 16 vCPUs (AMD EPYC).", "RPBE single point in our DFT code, with a search for lower electronic states (144 atoms): 130 s on 16 vCPUs (AMD EPYC).", "HSE06-D3(BJ) single point in our DFT code, with a search for lower electronic states (144 atoms): 44 s on one H200.", "rev-vdW-DF2 single points on 2 structures in our DFT code, with a search for lower electronic states (148 atoms): 578 s on 16 vCPUs (Intel Xeon).", "RPBE single points on 2 structures in our DFT code, with a search for lower electronic states (148 atoms): 319 s on 16 vCPUs (AMD EPYC).", "a run of our DFT code that needed more memory (148 atoms): 1,077 s on 16 vCPUs (Intel Xeon).", "HSE06-D3(BJ) single points on 2 structures in our DFT code, with a search for lower electronic states (148 atoms): 114 s on one H100.", "r²SCAN+rVV10 force constants by finite differences in our DFT code, 3 runs (144 to 148 atoms): 954 to 2,671 s each on 16 vCPUs (AMD EPYC, Intel Xeon).", "r²SCAN+rVV10 force constants by finite differences in our DFT code (4 atoms): 60 s on 8 vCPUs (AMD EPYC).", "search for the lowest product with the learned potential PET-MAD and D3(BJ) (148 atoms): 292 s on 16 vCPUs (AMD EPYC)."]}